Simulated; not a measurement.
{"formula": "Sr2Ta2O7", "space_group": "Cmcm", "property": "pair of antisites", "of": {"defect": "Sr and Ta on each other's sites", "charge": 0}, "method": {"name": "r²SCAN supercell, relaxed in a fixed cell", "program": "dft", "known_error": "It wasn't checked against measurement; in seven tests a larger cell changed it by up to 0.34 eV, and may change it by more where the two atoms aren't neighbours or leave their sites."}, "notes": ["Two nearby atoms of unlike elements, from among Sr and Ta, were exchanged in a supercell of 132 atoms that repeats every 11.4 Å, and all atoms were relaxed in the fixed cell.", "Only the neutral defect was calculated, though in a crystal with a gap a charged one may cost less.", "An element's sites are numbered in the order in which the structure lists them.", "The values leave out spin–orbit coupling.", "The remaining notes are on the crystal's structure and ground state.", "In a wide-gap oxide of Ti, V, Nb, Ta, Mo or W, the gap in r²SCAN is typically 0 to 15% below the measured edge of absorption, by our tests."], "structure": {"cell": {"a": 3.958, "b": 27.316, "c": 5.702}, "sites": [["Sr", "4c", 0, 0.2865, 0.25], ["Sr", "4c", 0, 0.5533, 0.25], ["Ta", "4c", 0, 0.1597, 0.25], ["Ta", "4c", 0, 0.945, 0.25], ["O", "4a", 0, 0, 0], ["O", "4c", 0, 0.453, 0.25], ["O", "4c", 0, 0.6493, 0.25], ["O", "8f", 0, 0.0992, 0.0079], ["O", "8f", 0, 0.2063, 0.0119]], "relaxed_in": "r²SCAN", "starting_structure": "a calculated one from the Materials Project"}, "values": {"energy_to_exchange_two_nearby_atoms_eV": 3.95}, "ground_state": {"method": "r²SCAN", "program": "dft", "energy_above_hull_meV_per_atom": 0, "magnetic_order": "none"}, "notes_on_the_results": {"notes": ["The cheapest pair is Sr1–Ta1 (3.46 Å), whose exchange takes 3.95 eV.", "The mean distance to the atoms that were nearest to each site goes from 2.52 to 2.04 Å with Ta on Sr1's site (6 O, which end at 1.86 to 2.12 Å) and from 1.93 to 2.33 Å with Sr on Ta1's site (4 O). The distances that shorten by 0.4 Å or more, to under 3.6 Å, are 2 O–Ta from 2.58 to 1.88 Å, 2 O–Sr from 3.35 to 2.75 Å, 2 O–Sr from 3.35 to 2.94 Å, 2 O–Sr from 3.98 to 3.16 Å, 4 O–Sr from 3.98 to 3.56 Å, 4 O–O from 3.10 to 2.56 Å and 16 more, which may include new bonds. Besides, 4 O move by 0.7 Å.", "The crystal's gap in r²SCAN is 3.48 eV, and the swap leaves no level deep in it, and no free electrons or holes.", "A learned potential (PET-OMat) gave DFT its first guesses. It also pushed the atoms around this pair to look for other minima, and the lowest that it reached in that way led DFT to the form that counts. Also relaxed: Sr1–Ta1 (3.46 Å) from its first guess, 0.31 eV higher; Sr1–Ta1 (3.77 Å), 0.73 eV higher. Further pairs were relaxed only with that potential, which puts Sr1–Ta2 (4.76 Å), Sr2–Ta2 (3.56 Å) and Sr2–Ta1 (3.52 Å) higher, though it can misrank them, but can't rule out Sr2–Ta2 (3.47 Å)."]}, "run_times": {"this_property": ["The learned potential PET-OMat, relaxations of a supercell with an antisite pair (132 atoms, 6 defect positions): 3.0 min on 16 vCPUs (Intel Xeon).", "r²SCAN relaxation in a fixed cell, 4 runs (132 atoms, 6 k-points): from 88 s (6 steps) to 2.5 min (8 steps) on 16 vCPUs (AMD EPYC), summing to 7.9 min.", "r²SCAN single point, 8 runs (132 atoms): from 1.8 min to 2.3 min (both of those: 6 k-points, spin-polarised) on 16 vCPUs (AMD EPYC), summing to 16 min.", "r²SCAN single point, 2 runs (22 atoms): 17 s (90 k-points) and 29 s (36 k-points) on 4 vCPUs (Intel Xeon 6975P-C).", "Together these used 7.2 vCPU-hours.", "Its runs, timed or not, include those on the perfect crystal."]}}